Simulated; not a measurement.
{"formula": "TaCrB", "space_group": "Pnma", "property": "optical response and colour of a metal", "method": {"name": "r²SCAN", "program": "dft", "known_error": "In our tests on 21 metals, its reflectance near 633 nm missed the measured one by 4 percentage points in the median, but by 19 to 28 in copper, TiN and AuAl₂, and in an earlier test by 38 in VN."}, "notes": ["The spectrum is that of independent particles, without local fields or spin–orbit coupling. The free electrons' damping isn't calculated, but taken as 0.1 eV. The transitions between bands are smeared by 0.1 eV, and their lifetimes, which would smooth peaks and dips, are left out.", "A reflectance is a flat surface's at normal incidence, and the colour is that of its mirror reflection in daylight. They and ε are means over polarisations. The film is free-standing and has that mean ε, and the sunlight is AM1.5G. The sphere is far smaller than the wavelength, and a value for a range is a mean over photon energy.", "The lowest plasmon is taken as the first energy at which ε₁ rises through zero with an ε₂ under 2, or under 5 if that zero is sharp. The strongest peak of energy loss can lie far higher. Over 8 eV ε₁ often grazes zero, so the plasmon can be many eV wide, and another zero could have counted. Its energy hasn't been tested against measurement.", "The remaining notes are on the crystal's structure and ground state.", "r²SCAN puts the magnetic metals Cr, Fe and Co too low in energy beside many of their compounds, so one that has been made can seem unstable, most of all where that element is among its competing phases."], "values": {"unscreened_plasma_energy_of_free_electrons_eV": 3.38, "least_unscreened_plasma_energy_over_polarisations_eV": 2.99, "polarisation_of_plasmon_and_onset": "along a", "lowest_plasmon_eV": 23.01, "interband_onset_eV": null, "reflectance_percent": {"450 nm": 52, "550 nm": 53, "633 nm": 53, "650 nm": 53}, "permittivity_at_633_nm": {"ε1": 6.7, "ε2": 23}, "interband_ε2": {"0.5 eV": 72, "0.75 eV": 50, "1 eV": 38, "1.25 eV": 30, "1.5 eV": 28, "2 eV": 23, "3 eV": 19, "5 eV": 11}, "colour_CIELAB": {"L*": 78, "a*": 0, "b*": 1, "C*": 1}, "sunlight_absorbed_by_an_opaque_piece_percent": 43, "daylight_through_a_10_nm_film_percent": 19, "width_of_hyperbolic_range_eV": 0.0, "absorption_of_a_small_sphere_in_water_um2_per_um3": {"400 to 700 nm": 11, "700 to 1350 nm": 4.5}, "mean_interband_ε2_from_800_to_2500_nm": 41}, "structure": {"cell": {"a": 6.001, "b": 3.127, "c": 7.249}, "sites": [["Ta", "4c", 0.0375, 0.25, 0.1712], ["Cr", "4c", 0.1335, 0.25, 0.5561], ["B", "4c", 0.2615, 0.25, 0.8621]], "relaxed_in": "r²SCAN", "starting_structure": "a guess, made by putting other elements into a known structure and scaling its cell"}, "ground_state": {"method": "r²SCAN", "program": "dft", "energy_above_hull_meV_per_atom": 71, "magnetic_order": "none"}, "notes_on_the_results": {"notes": ["The free electrons' plasma energy is 3.38 eV (3.6 along a, 3.0 along b and 3.5 along c). The plasmon is given for light polarised along a, where the crystal conducts best. That polarisation's ε₁ first rises through zero at 1.37 eV, but with an ε₂ of 32 that is too damped to count as a plasmon. The lowest zero that is sharp, or has little loss, is the plasmon at 23.01 eV.", "For light polarised along a, the ε₂ of the transitions between bands is already over 1 at 0.3 eV, the lowest energy that is looked at, so no onset is given. A clear window, in which it stays under 1 just above the plasmon, is looked for only where the plasmon lies under 5 eV.", "At 633 nm, depending on the polarisation, it reflects 54% along a, 52% along b and 53% along c, a contrast of 3 points by the unrounded values.", "The absorption of a small sphere of it in water has no strong, clear peak between 0.5 and 5 eV, but rises to 47 μm² per μm³ by 5 eV. The sphere's plasmon needs ε₁ near −3.5 and a small ε₂.", "From 5.12 eV to 5.79 eV, ε₁ is negative for one polarisation and positive for another, and that is the widest of several such stretches. But to count as hyperbolic it has to be larger in size than ε₂ in both, and no such range is 0.05 eV wide. Within that stretch it comes nearest at 5.56 eV, where ε is −1.0 + 10i along a, −3.1 + 10i along b and 1.5 + 11i along c."]}, "run_times": {"this_property": ["r²SCAN single point with independent-particle optics (12 atoms, 420 k-points, 210-point k-mesh for the optics, 147 bands, k·p interpolation between the k-points): 95 s on 4 vCPUs (AMD EPYC)."]}}